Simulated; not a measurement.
{"formula": "C6H4CuN6O4", "space_group": "C2/m", "property": "band gap and magnetic moments under pressure", "method": {"name": "r²SCAN+rVV10, from cells of slightly less and more volume with the shape and atoms relaxed, at 0 K", "program": "dft", "known_error": "In our tests of r²SCAN on nine mostly stiff crystals without moments, the gap's dE/d ln V was on average 1.0 eV from the measured one and its dE/dP 7 meV per GPa, though a soft crystal's error per GPa can be many times that, and those tests say nothing of a magnet's slopes."}, "notes": ["Its molecules, chains or layers are only weakly bound to one another, so the modulus, and any slope per GPa, is rough.", "The remaining notes are on the crystal's structure and ground state.", "Without a U, the gap in r²SCAN+rVV10 of a compound with moments on an open d shell can be several times too narrow.", "r²SCAN+rVV10 can choose the wrong magnetic order, or give one to a crystal that really has none."], "caution": "Some of these results are doubtful; see the notes after them.", "values": {"gap_slope_with_pressure_meV_per_GPa": 6.3, "gap_slope_with_log_volume_eV": -0.11, "least_direct_gap_slope_with_log_volume_eV": -0.13, "log_moment_slope_with_log_volume": -0.11, "hydrostatic_bulk_modulus_GPa": 17.8}, "structure": {"cell": {"a": 18.744, "b": 7.639, "c": 7.187, "beta": 107.51}, "sites": [["Cu", "4e", 0.25, 0.25, 0], ["C", "4i", 0.0476, 0, 0.7783], ["C", "4i", 0.3169, 0, 0.5309], ["C", "8j", 0.0943, 0.1457, 0.822], ["C", "8j", 0.1939, 0.354, 0.5917], ["O", "8j", 0.0632, 0.1424, 0.3385], ["O", "8j", 0.1667, 0.3575, 0.1825], ["N", "4i", 0.031, 0, 0.3035], ["N", "4i", 0.3293, 0, 0.7328], ["N", "8j", 0.1645, 0.0895, 0.8876], ["N", "8j", 0.2113, 0.4104, 0.7742], ["H", "8j", 0.0805, 0.2828, 0.8092], ["H", "8j", 0.1879, 0.2173, 0.5536]], "relaxed_in": "r²SCAN+rVV10", "starting_structure": "a measured one from the Crystallography Open Database"}, "ground_state": {"method": "r²SCAN+rVV10", "program": "dft", "energy_above_hull_meV_per_atom": 557, "band_gap_eV": 1.86, "magnetic_order": "antiferromagnetic"}, "notes_on_the_results": {"notes": ["With 2% less and more volume (steps of 0.02 in ln V), and the shape and atoms relaxed, in the same magnetic order, the pressure changes by +0.38 and −0.33 GPa, which is a bulk modulus of 17.8 GPa. Each 1% of volume changes a by 0.88%, b by 0.01% and c by 0.40%, and the angles too.", "The r²SCAN+rVV10 gap changes by +2 meV when squeezed and by −3 meV when stretched, so dE/d ln V is −0.11 eV and dE/dP is 6.3 meV per GPa.", "The gap stays direct, so the least direct gap has nearly the same slope.", "The integral of the spin density's size, which is 0.05 μB per atom, changes by +0.24% when squeezed and by −0.22% when stretched, so d ln m/d ln V is −0.11.", "A slope of under 1 eV in the volume is within the method's error, so even its sign is unsure."]}, "run_times": {"this_property": ["r²SCAN+rVV10 relaxation in a fixed cell, 9 runs (42 atoms, 84 k-points, spin-polarised): from 38 s (1 step) to 2.4 min (7 steps) on 16 vCPUs (AMD EPYC), summing to 14 min.", "r²SCAN+rVV10 single point with band energies, 3 runs (42 atoms, 84 k-points, bands at 55 k-points, spin-polarised): 46 to 55 s each on 16 vCPUs (AMD EPYC), summing to 2.5 min.", "Together these used 4.4 vCPU-hours."]}}